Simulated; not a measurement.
{"formula": "BaMn4Se8", "space_group": "R-3m", "property": "band gap", "method": {"name": "HSE06, without phonons or spin–orbit coupling", "program": "dft", "known_error": "In our tests HSE06 and r²SCAN disagreed on which magnets are half-metals, as on Co₂MnSi and Co₂FeSi, and we have no test of one spin's gap against measurement."}, "notes": ["HSE06 exaggerates a metal's splitting of the spins, and can make a half-metal of one that really has no such gap, or no moments.", "The calculation keeps the crystal's symmetry, so it could miss a gap that needs orbitals or charges to order, or atoms to pair.", "The remaining notes are on the crystal's structure and ground state.", "Without a U, r²SCAN+rVV10 can turn an insulating sulfide or selenide with moments into a metal, as r²SCAN did GaV₄S₈ in our tests, though most such metals had no gap in HSE06 either.", "r²SCAN+rVV10 can give a metal moments that are too large, or that the real one lacks, and can choose the wrong order."], "caution": "The crystal's structure or ground state is in some doubt; see the notes after the results.", "structure": {"cell": {"a": 7.259, "c": 23.353}, "sites": [["Ba", "3a", 0, 0, 0], ["Mn", "3b", 0, 0, 0.5], ["Mn", "9d", 0.5, 0, 0.5], ["Se", "6c", 0, 0, 0.2264], ["Se", "18h", 0.1658, 0.8342, 0.1059]], "relaxed_in": "r²SCAN+rVV10", "starting_structure": "a calculated one from the Alexandria database"}, "values": {"band_gap_eV": 0.0, "gap_of_one_spin_eV": 2.06}, "ground_state": {"method": "r²SCAN+rVV10", "program": "dft", "energy_above_hull_meV_per_atom": 74, "band_gap_eV": 0.0, "magnetic_order": "ferromagnetic", "kind_of_order_is_decided_in_this_method": false}, "notes_on_the_results": {"notes": ["It is a half-metal in HSE06: the minority spin has a gap of 2.06 eV, with the Fermi level about 0.5 eV above the gap's lower edge.", "In r²SCAN+rVV10 it is a half-metal too.", "The remaining notes are on the crystal's structure and ground state.", "The magnetic order is undecided, since the lowest states are too close to rank with confidence.", "The Mn ions lie on a symmetry axis and, by a rough count from the net moment, may have their d level partly filled. Uniform strains that split it led to no clearly lower state, but no run started from a Jahn–Teller distortion that alternates from ion to ion. So r²SCAN+rVV10 could have missed a gap that needs such a distortion, or an order of the orbitals or charges."]}, "run_times": {"this_property": ["HSE06 single point with band energies (13 atoms, 50 k-points, bands at 5 k-points, spin-polarised): 2.1 min on 16 vCPUs (AMD EPYC).", "HSE06 single point with band energies (13 atoms, 50 k-points, bands at 5 k-points, spin-polarised): 91 s on 32 vCPUs (AMD EPYC).", "PBEsol+U single point, 2 runs (13 atoms, 2×2×2 k-mesh, spin-polarised): 9 to 10 s each on 4 vCPUs (AMD EPYC).", "PBEsol+U search for the lowest filling of the orbitals (13 atoms, 2×2×2 k-mesh, spin-polarised, light settings): 17 s on 4 vCPUs (AMD EPYC).", "Together these used 85 vCPU-minutes."]}}